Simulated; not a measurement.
{"formula": "YbGeBr4", "space_group": "P2/m", "property": "effective masses", "method": {"name": "r²SCAN+rVV10 without spin–orbit coupling or phonons, as the bare bands' conductivity masses, averaged over each edge's carriers at 300 K", "program": "The DFT code and BoltzTraP2 26.3.1"}, "notes": ["The layers lie in the bc plane.", "A carrier's mass is the harmonic mean over directions.", "The distance to the next band is the least at one k-point, among the states within 0.1 eV of the edge.", "Spin–orbit coupling on its heavy atoms can change the masses markedly.", "Values are capped at 50 mₑ. A heavier mass is only rough, and the interpolation's noise can make it far too light.", "Coordinates of k are in the reciprocal axes of the conventional cell.", "The remaining notes are on the crystal's structure and ground state.", "r²SCAN binds trivalent Yb too weakly, by about 0.6 eV for each Yb atom beyond its usual error, and divalent YbCl₂ by 0.4, in our tests against measurement.", "r²SCAN puts ytterbium's filled 4f states too high, so the real gap may be much wider than r²SCAN's.", "With spin–orbit coupling a gap in r²SCAN+rVV10 is usually too narrow, so it needn't be nearer the real one than the gap without."], "caution": "Some of these results are doubtful; see the notes after them.", "values": {"electron_mass_mₑ": 0.79, "electron_masses_by_direction_mₑ": {"along b": 0.33, "at 11° from [10−1]": 2.4, "at 17° from [101]": 2.8}, "electron_mass_within_layers_mₑ": 0.58, "electron_density_of_states_mass_mₑ": 1.4, "effective_density_of_conduction_states_at_300_K_per_cm3": 4.4e+19, "conduction_bottom_at": "zone-boundary point k = (0, 0, 0.5)", "distance_to_the_next_conduction_band_eV": 0.64, "hole_mass_mₑ": 33, "hole_masses_by_direction_mₑ": {"along b": 11, "along c": "over 50", "along a": "over 50"}, "hole_mass_within_layers_mₑ": 22, "hole_density_of_states_mass_mₑ": 30, "effective_density_of_valence_states_at_300_K_per_cm3": 4.2e+21, "valence_top_at": "Γ", "distance_to_the_next_valence_band_eV": 0.0}, "structure": {"cell": {"a": 6.282, "b": 4.097, "c": 7.064, "beta": 89.94}, "sites": [["Yb", "1a", 0, 0, 0], ["Ge", "1f", 0, 0.5, 0.5], ["Br", "2m", 0.2515, 0, 0.3374], ["Br", "2n", 0.2558, 0.5, 0.8296]], "relaxed_in": "r²SCAN+rVV10", "starting_structure": "a calculated one from the Open Quantum Materials Database"}, "ground_state": {"method": "r²SCAN+rVV10", "program": "dft", "energy_above_hull_meV_per_atom": 68, "magnetic_order": "none"}, "notes_on_the_results": {"notes": ["The valence band comes within 0.02 eV of its top at the zone-boundary point k = (0, 0, 0.5) too.", "Holes, whose edge lies at Γ: 11.2 mₑ along b, 820 along c and 2000 along a, with a harmonic mean of 32.9. Within the layers the mass runs from 11.2 mₑ along b to 820 along c, with a harmonic mean of 22.1, or 18.3 with the heavier counted as 50. Their band comes within 0.02 eV of that edge at the zone-boundary point k = (0, 0, 0.5), where the gap counts as direct. Their density-of-states mass, with all bands and valleys, is 30.3 mₑ. At the edge's own wavevector, the next band lies 0.04 eV lower. Among the states within 0.1 eV of the edge, that vertical distance falls to zero.", "HSE06 puts the conduction bottom near k = (0.12, 0, −0.02), so the electrons' masses may differ from these.", "HSE06 puts the valence top near k = (0.12, 0, −0.02), so the holes' masses may differ from these.", "The gap of these bands, 0.21 eV, is well under HSE06's, 1.98, so their edges may be other states than the real ones, or have other shapes.", "r²SCAN+rVV10 puts ytterbium's filled 4f states too high, so the holes here may be theirs where a real crystal's aren't.", "The remaining notes are on the crystal's structure and ground state.", "Spin–orbit coupling takes the ground state's density of states at the Fermi level from 0.00 to 1.55 per eV per atom."], "on_the_method": {"known_error": "We have no test on bands as narrow as its holes', whose masses depend strongly on the functional, and whose real carriers often hop as small polarons."}}, "run_times": {"this_property": ["r²SCAN+rVV10 single point with band energies, 3 runs (6 atoms, 128 k-points): from 14 s (bands at 32 k-points) to 31 s (bands at 84 k-points) on 4 vCPUs (Intel Xeon), summing to 63 s.", "r²SCAN+rVV10 single point with band energies, 4 runs (6 atoms, 128 k-points): from 5 s to 11 s (both of those: bands at 320 k-points) on 16 vCPUs, summing to 32 s.", "BoltzTraP2, band interpolation and Boltzmann transport (6 atoms, 8 bands, 541 irreducible k-points): 29 s on 4 vCPUs (Intel Xeon).", "Together these used 15 vCPU-minutes."]}}